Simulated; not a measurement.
{"formula": "Be2SnGeP4", "space_group": "I-4", "property": "point defect", "of": {"defect": "Li on Be's site", "site": ["Be", "2c", 0, 0.5, 0.25]}, "method": {"name": "HSE06 supercell at one k-point, with the atoms held where r²SCAN left them after a search in PBEsol, and corrected for its size", "program": "VASP 6.6.1, with our DFT code for the band gap and the permittivities, and pydefect 0.10.1 for the correction"}, "notes": ["Charges from +1 to −1 were calculated, in a supercell of 48 atoms whose images lie 9.9 Å apart. There, at one mean-value k-point, away from Γ, VASP relaxed nine defect structures with PBEsol, and then, with r²SCAN, the best at each charge that the defect held. A relaxation stops, often at its first step in the second functional, once it is predicted to gain under 4 meV more in the first or 8 meV in the second, and that gain is counted. One that runs out of steps may have up to 50 meV left. The size correction (after Kumagai and Oba) uses a static permittivity of 11.3 to 11.4 by axis. Of two sites it is on the one that is lowest at a charge of −1, by 0.26 eV in PBEsol. Its other charges were started only there, and on another site its levels may differ.", "Only the nearest neighbours are listed, so longer bonds may be left out.", "A shallow level's depth isn't the hybrid's own, since the model takes its mass and permittivity from the study in r²SCAN.", "The remaining notes are on the crystal's structure and ground state.", "The gap in r²SCAN is typically 20 to 30% too narrow, by our tests."], "values": {"host_band_gap_eV": 1.63, "stable_charges": [0, -1], "transition_levels": [{"charges": "0/-1", "above_valence_band_eV": 0.04, "below_conduction_band_eV": 1.59, "kind": "shallow acceptor"}]}, "structure": {"cell": {"a": 5.298, "c": 10.646}, "sites": [["Be", "2a", 0, 0, 0], ["Be", "2c", 0, 0.5, 0.25], ["Sn", "2b", 0, 0, 0.5], ["Ge", "2d", 0, 0.5, 0.75], ["P", "8g", 0.2121, 0.235, 0.1302]], "relaxed_in": "r²SCAN", "starting_structure": "a calculated one from the Open Quantum Materials Database"}, "ground_state": {"method": "r²SCAN", "program": "our DFT code", "energy_above_hull_meV_per_atom": 15, "magnetic_order": "none"}, "notes_on_the_results": {"notes": ["VASP then ran HSE06 on two of the defect's structures and on the perfect cell, with the atoms held. Those are the states that were stable in r²SCAN or might become so, and the hybrid hasn't tested any other charge. The valence-band top is the perfect cell's highest level, moved by r²SCAN's step from its k-point to the true top, and the gap of 1.6 eV is HSE06's by our DFT code. These values leave out spin–orbit coupling, which narrows the ground state's gap by 0.03 eV.", "As the Fermi level rises through the gap, the defect's charge goes from 0 to −1. (0/−1) is shallow: no deeper state of its hole was found, and a hydrogen-like model with a calculated band mass of 0.39 free-electron masses binds it by roughly 0.041 eV. No positive state was found to be stable in the gap.", "Counting from the valence-band top, the study from r²SCAN's energies, in the same gap, has (0/−1) shallow, about 0.041 eV from the valence-band top by a hydrogen-like model.", "At a charge of −1, it has 4 P at 2.35 Å, where Be had 4 P at 2.20 Å."], "on_the_method": {"known_error": "Only two deep acceptors' levels were checked, which were 0.06 and 0.13 eV deeper than measured."}}, "run_times": {"this_property": ["Our DFT code, r²SCAN single point (8 atoms, 75 k-points): 8 s on 4 vCPUs (Intel Xeon Platinum 8259CL).", "Our DFT code, HSE06 single point with band energies, 2 runs (8 atoms, 5×5×5 k-mesh): 53 s (bands at 1 k-point) and 65 s (bands at 3 k-points) on 16 vCPUs (Intel Xeon).", "Our DFT code, r²SCAN single point with band energies (8 atoms, 128 k-points, bands at 4 k-points): 6 s on 4 vCPUs (AMD EPYC).", "Our DFT code, r²SCAN DFPT Γ-point phonons, permittivity and Born charges with their ground state (8 atoms, 144 k-points, further k-points of its own for the field's response): 26 s on 16 vCPUs (AMD EPYC).", "pydefect, finite-size charge corrections, 10 runs: 1 to 3 s each on 4 vCPUs (AMD EPYC), summing to 23 s.", "Its runs, timed or not, include those on the perfect crystal, and the semilocal search for the defect's structures."]}}